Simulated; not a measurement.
{"formula": "AgAu8Ga6", "space_group": "R-3", "property": "orbital make-up of the electronic states", "method": {"name": "r²SCAN, with Löwdin's projections of the states", "program": "our DFT code", "known_error": "In our tests on 61 crystals, our DFT code and VASP agreed within 0.05 eV on a centre and 1 point on a share nine times in ten, but another choice of orbitals often changes a share by 10 to 60% of itself, and typically moves a centre by 0.1 eV, or by 0.3 for an early metal's d and 0.7 for a metal's p."}, "notes": ["Our DFT code projects the states on free atoms' orbitals, made orthogonal by Löwdin's method, and our own script averages over energy, so counts and shares are approximate.", "A shell's centre is the mean energy of the middle 80% of its filled states, over all its element's atoms, and its marks are the means around their 10% and 90% points. Its count includes its share of the bonds, so a formally empty shell has one too.", "Energies are from the Fermi level, and states are counted down to −12 eV, or −17 for Ga 4s and Ga 4p. A shell may have gaps between its marks, so its centre is a mean and needn't be a level. Weight in a distant band can pull a mark far out, and the centre too.", "Densities of states are of both spins, and are converged to about 5%, except beside narrow peaks and in dips. Those at the Fermi level are averaged over about 0.1 eV, so beside a steep edge they take in its tail.", "The rest of the states lies in shells that aren't named, such as most elements' outer s, or in no orbital, as between the atoms. Most metals' empty p shells aren't projected on, so their neighbours' counts and shares take in part of that weight.", "These states are calculated without spin–orbit coupling, which would split Au 5d."], "structure": {"cell": {"a": 7.626, "c": 16.738}, "sites": [["Ag", "3a", 0, 0, 0], ["Au", "6c", 0, 0, 0.3478], ["Au", "18f", 0.0127, 0.3543, 0.4079], ["Ga", "18f", 0.0042, 0.3501, 0.2287]], "relaxed_in": "r²SCAN", "starting_structure": "a calculated one from the Alexandria database"}, "values": {"filled_shells": {"Ag 4d": {"electrons_per_atom": 9.8, "centre_eV": -4.86, "lower_mark_eV": -6.3, "upper_mark_eV": -3.7}, "Au 5d": {"electrons_per_atom": 9.6, "centre_eV": -5.05, "lower_mark_eV": -6.6, "upper_mark_eV": -3.4}, "Ga 4s": {"electrons_per_atom": 1.4, "centre_eV": -6.47, "lower_mark_eV": -9.4, "upper_mark_eV": -1.2}, "Ga 4p": {"electrons_per_atom": 2.2, "centre_eV": -3.9, "lower_mark_eV": -7.7, "upper_mark_eV": -0.6}}, "states_at_the_fermi_level_per_eV_per_atom": 0.27, "mean_states_per_eV_per_atom_in_ranges_from_the_fermi_level": {"−1.5 to 0 eV": 0.31, "−0.3 to 0 eV": 0.28, "0 to 0.3 eV": 0.28, "0 to 1.5 eV": 0.29}, "shares_at_the_fermi_level_percent": {"Ga 4p": 47, "Au 5d": 16, "Ga 4s": 15, "Ag 4d": 1, "the rest": 20}, "states_at_the_fermi_level_per_eV_per_atom_of_its_element": {"Ag 4d": 0.044, "Au 5d": 0.079, "Ga 4s": 0.1, "Ga 4p": 0.31}}, "ground_state": {"method": "r²SCAN", "program": "our DFT code", "energy_above_hull_meV_per_atom": 43, "magnetic_order": "none"}, "notes_on_the_results": {"notes": ["Within 1.5 eV of the Fermi level the density of states, per eV and atom and averaged over about 0.1 eV, is highest (0.35) at −0.75 eV. Within 1.5 eV of the Fermi level it is lowest (0.25) at −0.05 eV."]}, "run_times": {"this_property": ["Our DFT code, r²SCAN single point with density of states (15 atoms, 6×6×6 k-mesh, 11×11×11 k-mesh for the density of states): 1.7 min on 16 vCPUs (Intel Xeon)."]}}